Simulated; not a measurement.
{"formula": "Tl3Co2Br8", "space_group": "P-1", "property": "relaxed structure and formation energy", "method": {"name": "r²SCAN+U+rVV10 (U = 2.3 eV on Co)", "program": "our DFT code", "known_error": "On oxides and halides with a U in our tests, it missed measured formation enthalpies by 0.03 eV per atom and volumes by 2% on average. Its competing phases and elements may have used any of our builds. Put on one zero, their energies agreed within 0.13 meV per atom in nine of ten, but about one magnetic run in fifty ended in another state."}, "notes": ["A learned potential took the relaxation's first steps, and DFT finished it. No distortion of lower symmetry was looked for, except any that an order of spins or orbitals brings, so the crystal may be unstable against one.", "The values with spin–orbit coupling rest on a further run, with no atom moved and the spins started along c. All the others leave it out. In our tests on six compounds, our DFT code and VASP differed by 0.01 eV per atom on average in the coupling's effect on the formation energy.", "The hull is built from a list of measured and predicted phases of these elements, in the same method. Most of those were relaxed by a learned potential and then loosely by DFT, which in a few left the potential's cell as it was.", "The energies of the metals with a U, and of O₂, F₂ and Cl₂, each have a shift that is fitted to measured formation enthalpies.", "The states at the Fermi level are averaged over about 0.1 eV.", "A label such as Tl1 counts that element's sites, in the structure's order.", "The formation energy is relative to hcp Tl, Co's fitted energy and solid Br₂.", "Our list of phases has no other structure of this formula, so none was compared.", "r²SCAN+U+rVV10 can choose the wrong magnetic order, or give one to a crystal that really has none.", "With a U, an order of the d orbitals can distort a crystal far more than it really does."], "caution": "Some of these results are doubtful; see the notes after them.", "values": {"formation_energy_eV_per_atom": -0.68, "energy_above_hull_meV_per_atom": 98, "band_gap_eV": 0.0, "states_at_fermi_level_per_eV_per_atom": 0.39, "unenhanced_sommerfeld_coefficient_mJ_per_K2_per_mol_of_atoms": 0.91, "density_g_per_cm3": 5.44, "volume_Å3_per_atom": 32.17, "magnetic_order": "ferromagnetic", "kind_of_order_is_decided_in_this_method": false, "net_moment_μB_per_formula_unit": 5.03, "formation_energy_with_spin_orbit_eV_per_atom": -0.64, "band_gap_with_spin_orbit_eV": 0.0, "states_at_fermi_level_with_spin_orbit_per_eV_per_atom": 0.39, "dimensions_of_bonding": 3, "is_polar": false, "nearest_neighbours_Å": {"Co–Br": 2.38, "Tl–Br": 3.01}, "neighbours": {"Tl1": "6 Br (2 at 3.31, 2 at 3.34 and 2 at 3.38 Å)", "Tl2": "7 Br at 3.01 to 3.44 Å", "Co": "4 Br (1 at 2.38 and 3 at 2.39 Å) [CoBr₄ tetrahedron, angles 101 to 115°]", "Br1, Br2 and Br4": "1 Co at 2.38 to 2.39 Å and 3 Tl at 3.19 to 3.44 Å", "Br3": "1 Co at 2.39 Å and 1 Tl at 3.01 Å (Co–Br–Tl 151°)"}, "shortest_distances_of_other_pairs_Å": {"Tl–Co": 3.98}, "lowest_mixture_of_other_formulas": [{"formula": "CoBr2", "space_group": "P-3m1", "share_of_atoms": 0.385, "formation_energy_eV_per_atom": -0.679, "structure_is_from": "the Materials Project"}, {"formula": "Tl2Br3", "space_group": "C2/c", "share_of_atoms": 0.385, "formation_energy_eV_per_atom": -0.826, "structure_is_from": "the Materials Project"}, {"formula": "Tl3CoBr5", "space_group": "I4/mcm", "share_of_atoms": 0.231, "formation_energy_eV_per_atom": -0.864, "structure_is_by_analogy": true}], "energy_above_that_mixture_meV_per_atom": 98}, "structure": {"cell": {"a": 7.473, "b": 7.529, "c": 9.395, "alpha": 88.3, "beta": 67.79, "gamma": 60.59}, "sites": [["Tl", "1a", 0, 0, 0], ["Tl", "2i", 0.3375, 0.8807, 0.3906], ["Co", "2i", 0.2049, 0.3948, 0.2135], ["Br", "2i", 0.0024, 0.7609, 0.3009], ["Br", "2i", 0.04, 0.7406, 0.6969], ["Br", "2i", 0.3418, 0.3686, 0.936], ["Br", "2i", 0.49, 0.2137, 0.309]], "relaxed_in": "r²SCAN+U+rVV10 (U = 2.3 eV on Co)", "before_relaxation": {"source": "a calculated one from the Alexandria database", "space_group": "C2/m", "cell": {"a": 13.492, "b": 7.479, "c": 9.936, "beta": 112.73}, "sites": [["Tl", "2a", 0, 0, 0], ["Tl", "4i", 0.1753, 0, 0.6214], ["Co", "4i", 0.3944, 0, 0.2112], ["Br", "4i", 0.2536, 0, 0.2952], ["Br", "4i", 0.3355, 0, 0.9565], ["Br", "8j", 0.0019, 0.2431, 0.2991]]}}, "notes_on_the_results": {"notes": ["The crystal's relaxation began in space group C2/m with 13 atoms in the primitive cell, and didn't keep that symmetry.", "Through its 6 Br, Tl1 shares faces with 2 Tl, edges with 2 Tl, and corners with 2 Tl (Tl–Br–Tl 111°) and 6 Co. Through its 7 Br, Tl2 shares faces with 2 Tl, edges with 2 Tl and 1 Co, and corners with 1 Tl and 5 Co. Through its 4 Br, Co shares an edge with 1 Tl, and corners with 8 Tl.", "The magnetic order is undecided, since the lowest states are too close to rank with confidence.", "Occupations of the d shells' natural orbitals, out of 1 for each spin, with U = 2.3 eV on Co: Co, majority 1.00 × 2, 0.99 × 2, 0.98 and minority 0.99 × 2, 0.14, 0.13, 0.11.", "The electrons with a U may settle in several states, and this is the lowest that a search found in this cell. The orbitals with a U have less symmetry than the starting structure, and the atoms were free to follow.", "Its Fermi level lies about 0.3 eV below a gap of about 2.4 eV, with 1 hole between them for every 13 atoms.", "The crystal comes out as a metal with its U, which suits insulators: a U favours moments, and an order of charges or orbitals that would open a gap can be missed."]}, "run_times": {"relaxation_and_ground_state": ["The learned potential PET-OMat, first guess at the structure, which DFT may not use (13 atoms): 10 s on 4 vCPUs (AMD EPYC).", "Our DFT code, r²SCAN+U+rVV10 single point, 4 runs (13 atoms): from 10 s (48 k-points, light settings) to 31 s (3×3×3 k-mesh, spin-polarised) on 4 vCPUs, summing to 88 s.", "Our DFT code, r²SCAN+U+rVV10 single point, 44 runs: from 5 s (13 atoms, 60 k-points, spin-polarised, light settings) to 85 s (26 atoms, 24 k-points, spin-polarised, light settings) on 16 vCPUs, summing to 15 min.", "Our DFT code, r²SCAN+U+rVV10 search for the lowest filling of the orbitals, 2 runs (13 atoms, spin-polarised, light settings): 2.9 min (8 k-points) and 5.8 min (9 k-points) on 4 vCPUs (Intel Xeon).", "Our DFT code, r²SCAN+U+rVV10 search for the lowest filling of the orbitals (26 atoms, 4 k-points, spin-polarised, light settings): 32 s on 16 vCPUs (Intel Xeon).", "Our DFT code, r²SCAN+U+rVV10 relaxation, 12 runs (spin-polarised): from 36 s (13 atoms, 245 k-points, 2 steps) to 12 min (26 atoms, 120 k-points, 6 steps) on 16 vCPUs, summing to 28 min.", "Our DFT code, r²SCAN+U+rVV10 single point with band energies, 2 runs (13 atoms, 245 k-points, spin-polarised): 62 s (bands at 76 k-points) and 84 s (bands at 340 k-points) on 16 vCPUs (Intel Xeon).", "Our DFT code, r²SCAN+U+rVV10 single point with density of states (13 atoms, 48 k-points, 384-point k-mesh for the density of states, spin-polarised): 31 s on 16 vCPUs (Intel Xeon).", "Our DFT code, r²SCAN+U+rVV10+SOC single point with density of states (13 atoms, 48 k-points, 384-point k-mesh for the density of states): 1.9 min on 16 vCPUs (Intel Xeon).", "Together these used 14 vCPU-hours."]}}